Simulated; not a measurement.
{"film": "amorphous In–Ga–Zn oxide (In:Ga:Zn = 1:3:6)", "defect": "one added H", "method": "Plane-wave PAW DFT in VASP 6.6.1, with the potentials In_d, Ga_d_GW, Zn, O and H, at 450 eV, in a periodic amorphous cell of about 72 metal atoms, made self-consistent at the one k-point (¼, ¼, ¼). Each run begins with a rough one in PBEsol, which in a charged cell gives a BRMIX warning, as it starts from neutral atoms. Every run is a single point at a structure that r²SCAN relaxed in our DFT code, in a cell that a learned potential had quenched. A defect's structure is a minimum from a search about one site. It needn't be the lowest there, nor its charge the stable one. The cell has one defect for about 100 O, and a uniform background cancels any charge. Its O are matched to the perfect film's by the least movement, which also names any vacant site, and a distance from the defect is from the nearest of that site and its H. r²SCAN and LAK are meta-GGAs, and HSE06 is a screened hybrid. A hyperfine coupling, as ESR or ENDOR sees it, is between the cell's one unpaired electron and a nucleus, with the atoms at rest, scalar relativity and no spin–orbit coupling. It has an isotropic (Fermi contact) part and a dipolar one, and its principal values include both. The core's polarisation is included for O, and left out for the metals. The nuclear g-factors are 5.586 for ¹H, −0.758 for ¹⁷O, 1.231 for ¹¹⁵In, 1.344 for ⁶⁹Ga and 0.350 for ⁶⁷Zn, from PySCF's table. An atom's spin is that within its own sphere, so the atoms' spins add up to less than one, and H's small sphere holds only about 37% of a neutral H atom's. The spread is the share of the atoms over which the spin lies, by the participation ratio of their spins' sizes. The pattern's standard deviation is that in field of all the ESR lines together, resolved splittings included, from the couplings of all the cell's In, Ga and H, taken as those isotopes, over all directions, at a g of 2 and in a much greater field. It isn't one line's width, and where one nucleus gives most of it, ESR may see separate lines. In, Ga and Zn count as bonded to O within 2.65, 2.35 and 2.5 Å, and to H within 2.45, 2.2 and 2.25, and H to O within 1.3.", "film's_making": "The film is modelled by 8 cubic, periodic and stoichiometric cells of 154 atoms, with no surface and no hydrogen of their own. A learned potential cooled each from a melt, at 10 K/ps from 1,900 to 700 K, at no pressure. r²SCAN relaxed the cells to zero pressure, though a cube keeps a shear stress of about 1 GPa, and aged them: it put a vacancy (neutral, and +2) or a proton at each O, or a hydride beside each metal atom, relaxed, undid that and relaxed again, and kept any form that was over 0.04 eV lower with no O–O or metal–metal bond. A wider search can still find lower ones. A sputtered or ALD film isn't made so, and its structure may differ.", "known_errors": "Such a form is almost never the stable one, and many sites have none. Of about 2,100, 99% lay over the mean of the two neighbouring charges in HSE06, and a neutral H atom by 1.7 to 3.2 eV. In eight small radicals in r²SCAN, each element's largest principal values were on average within 3% of those of PySCF with all electrons. In another, whose spin lies in a p orbital of O, r²SCAN's isotropic part there was 50% too large, and HSE06's 4%. At a Zn with spin in its d shell, the core's term that is left out can exceed the isotropic coupling. In six defects' cells in r²SCAN, four k-points moved the largest isotropic coupling by at most 3%, though in three the gap closed, so a larger cell, which wasn't tried, might not hold the electron so. LAK's and HSE06's values are at r²SCAN's structure, and would differ at their own. No second code has repeated a film.", "lab_check": "Against the largest principal values at ten nuclei, of interstitial Zn in ZnSe, H in CaF₂, muonium in MgO and the radicals ZnH, GaO and InO, HSE06's median miss was 5%, with eight within 30%, which passes our bars of 15% and three quarters. r²SCAN's was 5%, and LAK's 6%. But the only Ga and In among them, in GaO and InO, were 46 and 68% too small in HSE06, 30 and 44% in r²SCAN, and 10 and 12% in LAK. We found no measured coupling of a vacancy, or in a film.", "series": "Hyperfine couplings: added H atoms in amorphous In–Ga–Zn oxide (In:Ga:Zn = 1:3:6)", "cell": {"name": "cell 1, site 138", "atoms_with_no_defect": "In7 Ga21 Zn42 O84", "side_Å": 12.53, "film's_density_g/cm³": 5.44}, "charge": "0", "hydrogen_is": "H on metal", "about_this_form": ["This form is a minimum in r²SCAN, but not in HSE06. Relaxing it in HSE06 in our DFT code led to another structure, with a move of 1.9 Å and a formation energy about 2.3 eV lower, whose highest electron lies in the conduction band. All values here, HSE06's included, are at r²SCAN's structure."], "electrons": "one fewer than O²⁻, OH⁻, H⁻ and H₂ need, as with a neutral H atom or a hole on O", "spin's_spread": {"r²SCAN": 0.028, "LAK": 0.029, "HSE06": 0.024}, "atom_with_the_most_spin_in_its_sphere": {"r²SCAN": "H 154", "LAK": "H 154", "HSE06": "H 154"}, "nuclei,_which_are_any_H_and_the_atoms_with_the_most_spin_or_contact_density": [{"nucleus": "¹H of atom 154", "neighbours_(and_how_many_O_each_metal_has)": "Zn at 1.79 Å (5 O); nearest O at 2.39 and 2.60 Å", "spin_in_s,_p_and_d": {"r²SCAN": "0.298 0.001 0.000", "LAK": "0.300 0.001 0.000", "HSE06": "0.318 0.001 0.000"}, "isotropic_coupling_MHz": {"r²SCAN": 1142, "LAK": 1140, "HSE06": 1200}, "principal_values_MHz": {"r²SCAN": [1140, 1142, 1145], "LAK": [1138, 1140, 1142], "HSE06": [1197, 1199, 1203]}}, {"nucleus": "⁶⁷Zn of atom 53", "neighbours": "O at 2.00, 2.02, 2.03, 2.10 and 2.29 Å; H at 1.79 Å; nearest metal Ga at 2.87 Å", "from_the_defect_Å": 1.79, "in_the_perfect_film": "O at 2.00, 2.01, 2.02, 2.07 and 2.21 Å; nearest metal Ga at 2.83 Å", "moved_from_there_Å": 0.08, "spin_in_s,_p_and_d": {"r²SCAN": "-0.003 0.017 0.071", "LAK": "-0.005 0.014 0.075", "HSE06": "0.000 0.021 0.058"}, "isotropic_coupling_MHz": {"r²SCAN": -20.6, "LAK": -26.1, "HSE06": -7.7}, "principal_values_MHz": {"r²SCAN": [2.2, -28.1, -35.8], "LAK": [-2.4, -33.9, -42.0], "HSE06": [14.1, -15.5, -21.6]}}, {"nucleus": "¹⁷O of atom 126", "neighbours_(and_how_many_O_each_metal_has)": "Ga at 1.86 Å (4 O), Zn at 1.95 Å (4 O), Zn at 2.06 Å (4 O), Zn at 2.25 Å (5 O)", "from_the_defect_Å": 2.39, "in_the_perfect_film": "Ga at 1.86 Å (4 O), Zn at 1.93 Å (4 O), Zn at 2.06 Å (4 O), Zn at 2.23 Å (5 O)", "moved_from_there_Å": 0.03, "spin_in_s,_p_and_d": {"r²SCAN": "0.002 0.053 0.000", "LAK": "0.003 0.058 0.000", "HSE06": "0.002 0.048 0.000"}, "isotropic_coupling_MHz": {"r²SCAN": -18.8, "HSE06": -17.3}, "principal_values_MHz": {"r²SCAN": [-8.1, -8.1, -40.1], "LAK": [-12.3, -12.4, -44.7], "HSE06": [-7.7, -7.7, -36.5]}}, {"nucleus": "¹⁷O of atom 95", "neighbours_(and_how_many_O_each_metal_has)": "Ga at 1.85 Å (4 O), Ga at 1.87 Å (4 O), Zn at 2.02 Å (5 O)", "from_the_defect_Å": 2.61, "in_the_perfect_film": "Ga at 1.84 Å (4 O), Ga at 1.87 Å (4 O), Zn at 2.01 Å (5 O)", "moved_from_there_Å": 0.05, "spin_in_s,_p_and_d": {"r²SCAN": "0.003 0.044 0.000", "LAK": "0.004 0.046 0.000", "HSE06": "0.003 0.040 0.000"}, "isotropic_coupling_MHz": {"r²SCAN": -28.6, "LAK": -30.7, "HSE06": -27.1}, "principal_values_MHz": {"r²SCAN": [-19.7, -19.8, -46.4], "LAK": [-21.8, -22.1, -48.1], "HSE06": [-18.9, -19.0, -43.5]}}, {"nucleus": "⁶⁹Ga of atom 15", "neighbours": "O at 1.79, 1.82, 1.86 and 1.89 Å; nearest metal Zn at 2.78 Å", "from_the_defect_Å": 2.76, "in_the_perfect_film": "O at 1.79, 1.82, 1.86 and 1.89 Å; nearest metal Zn at 2.77 Å", "moved_from_there_Å": 0.03, "spin_in_s,_p_and_d": {"r²SCAN": "-0.001 -0.002 -0.001", "LAK": "-0.001 -0.003 -0.001", "HSE06": "-0.001 -0.002 -0.001"}, "isotropic_coupling_MHz": {"r²SCAN": -22.0, "LAK": -23.2, "HSE06": -20.8}, "principal_values_MHz": {"r²SCAN": [-21.5, -22.0, -22.5], "LAK": [-22.4, -23.2, -23.9], "HSE06": [-20.4, -20.8, -21.2]}}, {"nucleus": "⁶⁷Zn of atom 29", "neighbours": "O at 1.86, 1.90, 1.92 and 2.28 Å; nearest metal Zn at 2.89 Å", "from_the_defect_Å": 2.9, "in_the_perfect_film": "O at 1.86, 1.90, 1.92 and 2.28 Å; nearest metal Zn at 2.91 Å", "moved_from_there_Å": 0.02, "spin_in_s,_p_and_d": {"r²SCAN": "-0.001 -0.001 0.000", "LAK": "-0.001 -0.002 0.000", "HSE06": "-0.001 -0.001 0.000"}, "isotropic_coupling_MHz": {"r²SCAN": -5.0, "LAK": -5.1, "HSE06": -4.9}, "principal_values_MHz": {"r²SCAN": [-4.8, -4.9, -5.2], "LAK": [-5.0, -5.1, -5.4], "HSE06": [-4.7, -4.8, -5.0]}}, {"nucleus": "⁶⁷Zn of atom 46", "neighbours": "O at 1.94, 1.95, 1.98 and 2.18 Å; nearest metal Ga at 2.78 Å", "from_the_defect_Å": 2.96, "in_the_perfect_film": "O at 1.93, 1.94, 1.97 and 2.24 Å; nearest metal Ga at 2.79 Å", "moved_from_there_Å": 0.05, "spin_in_s,_p_and_d": {"r²SCAN": "-0.001 -0.001 0.000", "LAK": "-0.001 -0.001 0.000", "HSE06": "-0.001 -0.001 0.000"}, "isotropic_coupling_MHz": {"r²SCAN": -5.3, "LAK": -5.4, "HSE06": -4.8}, "principal_values_MHz": {"r²SCAN": [-5.2, -5.3, -5.3], "LAK": [-5.3, -5.4, -5.5], "HSE06": [-4.7, -4.8, -4.8]}}], "ESR_pattern's_standard_deviation_mT": {"whole": {"r²SCAN": 20.4, "LAK": 20.4, "HSE06": 21.5}, "without_the_nucleus_that_adds_most": {"r²SCAN": 1.1, "LAK": 1.2, "HSE06": 1.0}}, "run_times": ["r²SCAN single point with spin, and hyperfine couplings, in VASP (155 atoms): 1,740 s on 16 vCPUs (AMD EPYC).", "LAK single point with spin, and hyperfine couplings, in VASP (155 atoms): 2,409 s on 16 vCPUs (AMD EPYC).", "HSE06 single point with spin, and hyperfine couplings, in VASP (155 atoms): 3,243 s on 32 vCPUs (AMD EPYC)."]}